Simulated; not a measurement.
{"formula": "Pd2PtZn5", "space_group": "I4/mmm", "property": "plasma frequency and Fermi velocity", "method": {"name": "r²SCAN", "program": "The DFT code and BoltzTraP2 26.3.1", "known_error": "In our tests on 28 metals, its plasma frequencies missed the measured ones by 13% in the median and were mostly too high, most of all in the magnets Fe and FeSn, at 1.7 and 2.6 times the measured."}, "notes": ["BoltzTraP2 interpolated the bands from 1066 irreducible k-points. The sums over the Fermi surface are at 300 K, without spin–orbit coupling. The plasma frequency is Drude's, unscreened. All electrons are taken to have one mean free path λ, which isn't calculated. Correlations that make electrons heavier are left out."], "structure": {"cell": {"a": 3.957, "c": 14.351}, "sites": [["Pd", "4e", 0, 0, 0.2486], ["Pt", "2a", 0, 0, 0], ["Zn", "2b", 0, 0, 0.5], ["Zn", "8g", 0, 0.5, 0.1282]], "relaxed_in": "r²SCAN", "starting_structure": "a calculated one from the Alexandria database"}, "values": {"plasma_frequency_eV": 6.13, "rms_fermi_velocity_1e5_m_per_s": 8.66, "resistivity_times_mean_free_path_1e-16_ohm_m2": 12.0, "lowest_plasma_frequency_eV": 5.76, "highest_plasma_frequency_eV": 6.31, "resistivity_times_mean_free_path_along_best_axis_1e-16_ohm_m2": 11.3, "resistivity_times_mean_free_path_along_worst_axis_1e-16_ohm_m2": 13.5}, "ground_state": {"method": "r²SCAN", "program": "dft", "energy_above_hull_meV_per_atom": 42, "magnetic_order": "none"}, "notes_on_the_results": {"notes": ["The plasma frequency is 6.31 eV in the ab plane and 5.76 along c, with a root mean square of 6.13. On their own k-mesh, these sums have 0.27 states per eV and atom at the Fermi level.", "The resistivity times λ is 11.3 × 10⁻¹⁶ Ω m² in the ab plane and 13.5 along c, with a harmonic mean of 12.0."]}, "run_times": {"this_property": ["r²SCAN single point with band energies, 2 runs (8 atoms, 400 k-points): 15 s (bands at 87 k-points) and 19 s (bands at 161 k-points) on 4 vCPUs (AMD EPYC).", "r²SCAN single point with band energies, 5 runs (8 atoms, 400 k-points): from 12 s (bands at 525 k-points) to 15 s (bands at 1,066 k-points) on 16 vCPUs (AMD EPYC), summing to 66 s.", "BoltzTraP2, band interpolation and Boltzmann transport, 4 runs (8 atoms, 6 bands): from 12 s (87 irreducible k-points) to 17 s (1,066 irreducible k-points) on 4 vCPUs (Intel Xeon), summing to 56 s.", "Together these used 24 vCPU-minutes."]}}